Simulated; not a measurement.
{"material": "GaN with B on 8.33% of the cation sites, stress-free", "series": ["GaN with 4 X on cation sites, in a cell of 48 formula units, stress-free: the element X changes", "Wurtzites with 4 B on cation sites, in a cell of 48 formula units, stress-free: the host changes", "GaN with n B on cation sites, in a cell of 48 formula units, stress-free: the number n changes"], "method": "Plane-wave PAW DFT in our DFT code, with static nuclei, in a neutral periodic cell of 48 formula units, Ga44B4N48. Structures were searched with the learned potential PET-MAD, which also proposed the steps, and relaxed on r²SCAN+rVV10's forces at the k-point (¼, ¼, ¼). Values in r²SCAN, PBEsol and LDA are each relaxed again in that functional, on its own lattice, and HSE06's are single points on the r²SCAN+rVV10 structures. Energies, gaps and charges are taken on four k-points that include Γ, after a search for lower electronic states, which also tries spin in the main method, and in the others if the gap is narrow. A gap is between the last filled and the first empty level there, a defect's included. The smooth cutoff is centred at 570 eV, or 510 eV in HSE06. The cell's size and c/a are free, and it keeps its hexagonal or cubic shape. The cations are in one fixed quasi-random arrangement. Coordinations are Hoppe's effective ones, with their weighted bond lengths. The layered structure is the wurtzite's own cell, relaxed with each column's mean buckling held at zero, so it needn't be a minimum. Rock salt and zinc blende have a quasi-random arrangement of their own. Two cells' levels are lined up by the mean electrostatic potential at their N atoms. There is no vibrational, surface or interface energy.", "known_errors": ["The checks against measurements give mean differences, for r²SCAN+rVV10 unless another method is named. Our marks were set beforehand. A value's is in brackets, and changes between compositions or stresses have to be within 50% of their size, with 80% going the right way.", "The lattice constant a, against AlScN and GaScN films: 0.8% off on 13 values (mark 1%); the changes are 31% off; 9 of 9 go the right way. This met our marks.", "The ratio c/a, against AlScN, AlBN, GaScN and ZnMgO films: 0.9% off on 20 values (mark 1.5%); the changes are 33% off; 12 of 12 go the right way. This met our marks.", "The HSE06 gap, against AlScN, AlBN, AlYN and ZnMgO films: 12% off on 13 values (mark 10%); the changes are 39% off; 7 of 8 go the right way. This missed our marks.", "The dopant's share past which rock salt is lower than wurtzite, against where it first appears in films: 33% off on 4 values (mark 25%). This missed our marks. It's 49% against 35 to 40% in AlScN, 37% against 58% in ZnMgO, and 19% against 30% in AlCrN.", "Other dopants weren't checked, nor the effects of vacancies or strain.", "VASP's r²SCAN+rVV10 differs by 1% on 7 energies (of 339 meV per formula unit on average).", "In undoped crystals, on 33 energies (of 350 meV per formula unit on average), the differences from the RPA are 3% for r²SCAN+rVV10, 5% for r²SCAN, 9% for PBEsol, 6% for LDA and 4% for HSE06.", "A doped cell's stress-free phases are searched twice, the second time harder. So a lower form may remain.", "Another quasi-random arrangement of the dopants changed 36 energies between phases by 5% on average, and 27 meV per formula unit at most."], "energy_over_the_wurtzite_phase_meV_per_formula_unit": {"layered hexagonal (held flat)": {"r²SCAN+rVV10": 437.3, "r²SCAN": 432.8, "PBEsol": 423.1, "LDA": 445.1, "HSE06": 431.9, "methods_agree_on_the_sign": "yes"}, "zinc blende": {"r²SCAN+rVV10": 10.9, "r²SCAN": 11.3, "PBEsol": 9.7, "LDA": 8.7, "HSE06": 16.1, "methods_agree_on_the_sign": "yes"}}, "lowest_of_these": {"r²SCAN+rVV10": "wurtzite", "r²SCAN": "wurtzite", "PBEsol": "wurtzite", "LDA": "wurtzite", "HSE06": "wurtzite"}, "changes": {"from": "GaN, stress-free", "the layered hexagonal (held flat) phase's energy over the wurtzite phase's, in meV per formula unit": {"r²SCAN+rVV10": -52.9, "r²SCAN": -62.6, "PBEsol": -45.0, "LDA": -41.9, "HSE06": -57.8, "methods_agree_on_the_sign": "yes"}, "the zinc blende phase's energy over the wurtzite phase's, in meV per formula unit": {"r²SCAN+rVV10": -2.8, "r²SCAN": -2.7, "PBEsol": -1.9, "LDA": -2.1, "HSE06": -2.8, "methods_agree_on_the_sign": "too close to tell"}, "the wurtzite phase's gap, in eV": {"r²SCAN+rVV10": 0.21, "r²SCAN": 0.22, "PBEsol": 0.21, "LDA": 0.21, "HSE06": 0.23, "methods_agree_on_the_sign": "yes"}, "the wurtzite phase's last filled and first empty levels, in eV": {"HSE06": [0.05, 0.28]}}, "phases": {"wurtzite": {"search": "PET-MAD relaxed 51 starts, of which 51 kept this phase, and r²SCAN+rVV10 refined 2.", "r²SCAN+rVV10": {"a_A": 3.125, "c_A": 5.093, "c_over_a": 1.63, "mean_u": 0.377, "least_and_most_buckling_of_a_column_A": [0.56, 0.77], "volume_per_cation_site_A3": 21.54, "by_element": {"Ga": {"coordination": 4.0, "bond_A": 1.938, "bader_charge_e": 1.66}, "B": {"coordination": 3.9, "bond_A": 1.65, "bader_charge_e": 2.2}, "N": {"coordination": 3.7, "bond_A": 1.889, "bader_charge_e": -1.71}}}, "r²SCAN": {"a_A": 3.132, "c_A": 5.103}, "PBEsol": {"a_A": 3.13, "c_A": 5.102}, "LDA": {"a_A": 3.101, "c_A": 5.059}, "gap_eV": {"r²SCAN+rVV10": 2.58, "r²SCAN": 2.58, "PBEsol": 2.1, "LDA": 2.34, "HSE06": 3.49}}, "layered hexagonal (held flat)": {"r²SCAN+rVV10": {"a_A": 3.209, "c_A": 4.932, "c_over_a": 1.537, "mean_u": 0.5, "least_and_most_buckling_of_a_column_A": [0.0, 0.0], "volume_per_cation_site_A3": 22.0, "by_element": {"Ga": {"coordination": 3.4, "bond_A": 1.914, "bader_charge_e": 1.69}, "B": {"coordination": 3.0, "bond_A": 1.51, "bader_charge_e": 2.27}, "N": {"coordination": 2.8, "bond_A": 1.81, "bader_charge_e": -1.74}}}, "r²SCAN": {"a_A": 3.208, "c_A": 5.007}, "PBEsol": {"a_A": 3.215, "c_A": 4.944}, "LDA": {"a_A": 3.189, "c_A": 4.883}, "gap_eV": {"r²SCAN+rVV10": 2.34, "r²SCAN": 2.34, "PBEsol": 1.86, "LDA": 2.12, "HSE06": 3.19}, "last_filled_and_first_empty_levels'_shifts_from_the_wurtzite_phase_eV": {"HSE06": [0.1, -0.2]}}, "rock salt": {"search": "PET-MAD relaxed 27 starts, of which 0 kept this phase, and r²SCAN+rVV10 refined 2.", "not_found": "In r²SCAN+rVV10 it distorted past our own limit of 0.40 Å rms. It ended 0.85 Å rms from that lattice's sites. That end lies at +713.4 meV per formula unit from the wurtzite phase."}, "zinc blende": {"search": "PET-MAD relaxed 51 starts, of which 51 kept this phase, and r²SCAN+rVV10 refined 2.", "r²SCAN+rVV10": {"a_A": 4.417, "volume_per_cation_site_A3": 21.54, "by_element": {"Ga": {"coordination": 4.0, "bond_A": 1.938, "bader_charge_e": 1.65}, "B": {"coordination": 3.9, "bond_A": 1.647, "bader_charge_e": 2.19}, "N": {"coordination": 3.7, "bond_A": 1.89, "bader_charge_e": -1.7}}}, "r²SCAN": {"a_A": 4.426}, "PBEsol": {"a_A": 4.424}, "LDA": {"a_A": 4.384}, "gap_eV": {"r²SCAN+rVV10": 2.41, "r²SCAN": 2.4, "PBEsol": 1.95, "LDA": 2.19, "HSE06": 3.3}, "last_filled_and_first_empty_levels'_shifts_from_the_wurtzite_phase_eV": {"HSE06": [0.01, -0.17]}}}, "r²SCAN+rVV10_structure_of_the_wurtzite_phase": {"cell_A": [[9.375, 0.0, 0.0], [0.0, 10.825, 0.0], [0.0, 0.0, 10.186]], "fractional_positions": {"Ga": "0.0008 0.9975 0.0010; 0.1685 0.2500 0.0008; 0.9985 0.1668 0.2502; 0.1735 0.4174 0.2560; 0.0067 0.0004 0.5009; 0.1746 0.2473 0.5003; 0.9997 0.1657 0.7519; 0.1749 0.4165 0.7432; 0.0015 0.4994 0.0008; 0.1695 0.7505 0.0004; 0.9958 0.6670 0.2505; 0.1725 0.9179 0.2574; 0.0086 0.5021 0.5014; 0.1761 0.7474 0.5014; 0.9989 0.6676 0.7517; 0.1723 0.9171 0.7434; 0.3344 0.9998 0.9986; 0.4982 0.2562 0.9926; 0.3379 0.1628 0.2549; 0.4982 0.4248 0.2535; 0.4927 0.2542 0.5050; 0.3366 0.1694 0.7440; 0.3356 0.4985 0.9906; 0.5020 0.7486 0.0057; 0.3389 0.6595 0.2554; 0.4999 0.9131 0.2565; 0.4958 0.7469 0.4937; 0.3394 0.6578 0.7439; 0.4968 0.9164 0.7434; 0.6641 0.0004 0.0002; 0.8326 0.2517 0.0017; 0.6645 0.1701 0.2502; 0.8293 0.4255 0.2518; 0.6583 0.0035 0.5010; 0.8335 0.2527 0.5009; 0.6633 0.1742 0.7509; 0.8263 0.4180 0.7501; 0.6602 0.5025 0.9990; 0.8277 0.7472 0.0065; 0.8276 0.9117 0.2519; 0.6549 0.5025 0.4986; 0.8292 0.7484 0.4945; 0.6607 0.6609 0.7490; 0.8297 0.9147 0.7499", "B": "0.3355 0.9991 0.5015; 0.4996 0.4171 0.7403; 0.3402 0.4947 0.5017; 0.6642 0.6667 0.2514", "N": "0.9993 0.9950 0.1924; 0.1700 0.2487 0.1926; 0.0021 0.1695 0.4389; 0.1939 0.4242 0.4503; 0.9992 0.9975 0.6895; 0.1659 0.2484 0.6879; 0.9996 0.1662 0.9418; 0.1667 0.4160 0.9336; 0.0038 0.4988 0.1917; 0.1707 0.7499 0.1930; 0.0035 0.6708 0.4388; 0.1927 0.9248 0.4494; 0.9997 0.4998 0.6902; 0.1702 0.7461 0.6898; 0.9986 0.6684 0.9428; 0.1685 0.9170 0.9342; 0.3372 0.9976 0.1860; 0.4995 0.2575 0.1863; 0.3366 0.1428 0.4476; 0.4750 0.4249 0.4435; 0.3359 0.0033 0.6632; 0.4997 0.2744 0.6950; 0.3340 0.1656 0.9340; 0.4987 0.4192 0.9077; 0.3338 0.4991 0.1792; 0.5206 0.7390 0.2007; 0.3346 0.6387 0.4485; 0.4760 0.9245 0.4475; 0.3550 0.4881 0.6727; 0.5011 0.7493 0.6821; 0.3356 0.6669 0.9354; 0.4989 0.9144 0.9352; 0.6638 0.0011 0.1910; 0.8317 0.2555 0.1909; 0.6619 0.1728 0.4402; 0.8321 0.4222 0.4419; 0.6641 0.0051 0.6898; 0.8340 0.2509 0.6896; 0.6656 0.1680 0.9397; 0.8301 0.4193 0.9408; 0.6629 0.5233 0.1958; 0.8088 0.7376 0.1986; 0.6634 0.6676 0.4137; 0.8314 0.9195 0.4409; 0.6425 0.4889 0.6911; 0.8280 0.7454 0.6850; 0.6648 0.6670 0.9357; 0.8317 0.9144 0.9410"}}, "run_times": ["one phase's search with PET-MAD, and its r²SCAN+rVV10 relaxations in our DFT code, 3 runs (96 atoms): 140 to 1,178 s each on 4 vCPUs (AMD EPYC).", "one phase's search with PET-MAD, and its r²SCAN+rVV10 relaxations in our DFT code, 3 runs (96 atoms): 143 to 709 s each on 8 vCPUs (Intel Xeon).", "one route's r²SCAN+rVV10 relaxations and elastic bands in our DFT code, with starts and steps from PET-MAD (96 atoms): 771 s on 4 vCPUs (AMD EPYC).", "r²SCAN+rVV10 single points in our DFT code, with a search for lower electronic states and Bader charges (96 atoms): 305 s on 16 vCPUs (AMD EPYC).", "the phases, bands and saddle relaxed again in r²SCAN, in our DFT code, with steps from PET-MAD (96 atoms): 664 s on 8 vCPUs (AMD EPYC).", "r²SCAN single points in our DFT code, with a search for lower electronic states (96 atoms): 70 s on 16 vCPUs (AMD EPYC).", "the phases, bands and saddle relaxed again in PBEsol, in our DFT code, with steps from PET-MAD (96 atoms): 288 s on 8 vCPUs (AMD EPYC).", "PBEsol single points in our DFT code, with a search for lower electronic states (96 atoms): 65 s on 16 vCPUs (Intel Xeon).", "the phases, bands and saddle relaxed again in LDA, in our DFT code, with steps from PET-MAD (96 atoms): 326 s on 8 vCPUs (AMD EPYC).", "LDA single points in our DFT code, with a search for lower electronic states (96 atoms): 28 s on 16 vCPUs (AMD EPYC).", "HSE06 single points in our DFT code, with a search for lower electronic states (96 atoms): 37 s on one H200."]}